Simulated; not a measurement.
{"molecule": "AlH(NH2)", "what": "The cross section and rate for the ionisation of amidohydridoaluminium by electrons, with its polarisability, in the gas", "formula": "H3AlN", "ligands": {"NH2": "amido"}, "about": "Each species is calculated as one molecule in vacuum, in its lowest form found. Molecules are chosen to fill series, and some have never been made.", "series": ["The ions of MH(NH2), in the gas", "The ions of Al(NH2)X, in the gas", "The ions of AlHX, in the gas", "The ions of AlHₙ(NH2), in the gas", "The ions of AlH₂₋ₙ(NH2)ₙ, in the gas", "The ions of AlH(NH2)ₙ, in the gas"], "method": {"structure": "The lowest form found of the neutral, a doublet, from starts that the learned potential OrbMol-v2 proposed. It was relaxed in ωB97X-D3(BJ), in PySCF.", "cross_section": "The binary-encounter-Bethe (BEB) model of Kim and Rudd (Phys. Rev. A 50, 3954), a formula with no fitted constant, on the binding and kinetic energies of Hartree–Fock orbitals from PySCF 2.15.1. Those are in def2-TZVP. The level with the largest share (97%) of the orbital that ωB97X-D3(BJ)'s ion lacks is moved to ωB97M-V's vertical ionisation energy, as is any that lies above that, and the others keep Hartree–Fock's energies, which are often too deep. The rates depend strongly on those levels, so they're rougher than the peak. It's the total over all the ions that a collision gives, but leaves out excitation followed by autoionisation. Orbitals of like energies are listed together. Atoms beyond Ne have that basis uncontracted, and SBKJC core potentials, after Huo and Kim (Chem. Phys. Lett. 319, 576). Ionisation from those cores is left out.", "on_G₀W₀'s_levels": "The same sum, on ωB97X-D3(BJ)'s orbitals in that basis, with their binding energies from PySCF's G₀W₀ (density-fitted, by analytic continuation), and with no level moved. Each estimates a band of the photoelectron spectrum, without spin–orbit coupling, though beyond about 20 eV a real band often breaks up into satellites. Levels that DFT puts deeper than 40 eV only keep DFT's energies, and are marked so. A level's make-up is Löwdin's, in the free atoms' orbitals. Each spin has levels of its own, which only roughly stand for the ion's multiplets.", "dipole_and_polarisability": "ωB97M-V without its VV10 term, in PySCF, with all electrons in x2c-TZVPPall and diffuse functions. The polarisability is the electronic part alone, from the dipole in small static fields."}, "checks_against_measurements": ["On 13 measured peak cross sections of main-group molecules (etchants, CO2 and halides of Si, Ga, Ge and Sn), BEB on Hartree–Fock's levels is off by a mean of 1.54 Å² (20.6%), and it misses the limits that were set beforehand (20% in values, 50% in their differences, and 85% of those with the right sign). Its mean signed error is -9.8%, and its largest is 3.71 Å². Its differences between related molecules are 38% off, and 10 of the 11 that are clearly not zero have the right sign. On those 13, BEB on G₀W₀'s levels is off by 22.7%, and misses the limits too. On 7 more (alcohols, oxides of nitrogen and C2H2), which are too few to judge, the two are off by 12.5% and 20.6%, or 16.1% and 19.5% with a rough value for SiMe4.", "The rates, and the cross sections away from the peak, aren't checked.", "On 240 measured photoelectron bands up to 20 eV, of 50 small closed-shell molecules with no metal (matched in order), G₀W₀ is off by a mean of 0.24 eV (1.6%) and at most 1.0 eV, which passes the limit of 3% that was set beforehand. On 58 measured first bands of closed shells, many with heavy atoms, G₀W₀ is off by a mean of 0.15 eV (1.3%) and at most 0.5 eV, which passes the limit of 3% that was set beforehand. Radicals' aren't checked.", "On 16 measured polarisabilities (of hydrides, halides, three metallocenes and OsO4), ωB97M-V is off by a mean of 0.31 Å³ (3.6%), which passes the limit of 6% that was set beforehand, as do its trends. It had no case like this one, so this counts as unchecked."], "vertical_ionisation_energy_eV": {"ωB97M-V": 7.6, "PBE0-D3(BJ)": 7.83, "r²SCAN-D4": 7.88, "B2GP-PLYP-D3(BJ)": 7.73, "CCSD(T)": 7.72}, "Hartree–Fock_orbitals_[binding_eV,kinetic_eV,electrons]": [[8.2, 11.0, 1, "moved to the ionisation energy"], [10.9, 36.8, 2], [12.0, 15.4, 1], [12.9, 18.1, 1], [15.8, 31.6, 1], [16.3, 28.5, 1], [17.3, 34.6, 2], [30.1, 49.0, 2], [422.4, 601.9, 2]], "BEB_cross_section_Å²": {"8 eV": 0.0892, "10 eV": 0.538, "12 eV": 1.03, "15 eV": 2.01, "20 eV": 3.5, "30 eV": 5.31, "50 eV": 6.43, "70 eV": 6.45, "100 eV": 6.01, "200 eV": 4.51, "500 eV": 2.55, "1000 eV": 1.52}, "its_peak": {"eV": 60, "Å²": 6.5}, "BEB_rate_coefficient_for_Maxwellian_electrons_m³_per_s": {"kT = 2 eV": {"value": 5.9e-16, "with_the_methods'_highest_and_lowest_ionisation_energies": [5e-16, 5.9e-16]}, "kT = 3 eV": {"value": 3.2e-15, "with_the_methods'_highest_and_lowest_ionisation_energies": [2.8e-15, 3.2e-15]}, "kT = 5 eV": {"value": 1.5e-14, "with_the_methods'_highest_and_lowest_ionisation_energies": [1.4e-14, 1.5e-14]}, "kT = 10 eV": {"value": 5.9e-14, "with_the_methods'_highest_and_lowest_ionisation_energies": [5.7e-14, 5.9e-14]}}, "on_G₀W₀'s_levels": {"G₀W₀_levels_[binding_eV,kinetic_eV,electrons,make-up]": [[8.0, 11.7, 1, "51% Al 3p, 30% Al 3s"], [10.1, 37.3, 2, "90% N 2p"], [11.7, 17.9, 1, "52% H 1s"], [12.3, 20.3, 1, "50% H 1s"], [14.8, 29.6, 1, "63% N 2p, 20% Al 3s"], [15.2, 27.0, 1, "57% N 2p, 26% Al 3s"], [16.5, 35.3, 2, "65% N 2p, 32% H 1s"], [26.2, 49.8, 2, "62% N 2s, 28% H 1s"], [391.3, 601.4, 2, "100% N 1s", "DFT's"]], "BEB_cross_section_Å²": {"8 eV": 0.00129, "10 eV": 0.388, "12 eV": 0.966, "15 eV": 2.01, "20 eV": 3.65, "30 eV": 5.57, "50 eV": 6.76, "70 eV": 6.79, "100 eV": 6.33, "200 eV": 4.75, "500 eV": 2.68, "1000 eV": 1.6}, "its_peak": {"eV": 60, "Å²": 6.84}, "BEB_rate_coefficient_for_Maxwellian_electrons_m³_per_s": {"kT = 2 eV": 5.1e-16, "kT = 3 eV": 3e-15, "kT = 5 eV": 1.5e-14, "kT = 10 eV": 6.1e-14}, "agreement": "Its first level, at 7.99 eV, is 5% above ωB97M-V's vertical ionisation energy. Its peak is 5% above that on Hartree–Fock's levels, and its rate at kT = 3 eV is 6% below theirs."}, "in_ωB97M-V": {"dipole_moment_D": 0.99, "mean_polarisability_Å³": 7.4}, "atoms_in_ωB97X-D3(BJ)_Å": "Al 0.000 0.000 0.000; H -0.915 -0.302 -1.279; N -0.862 0.208 1.539; H -1.864 0.145 1.638; H -0.434 0.403 2.430", "run_times": ["ωB97X-D3(BJ) relaxations of a neutral species, with its vibrations, and its single points in four functionals and with spin–orbit coupling, and its ions at that structure, its Hartree–Fock orbitals and its dipole in small fields, in PySCF (5 atoms): 107 s on 4 vCPUs (AMD EPYC).", "ωB97X-D3(BJ) single points of a neutral and its cation, with the neutral's Hartree–Fock orbitals and G0W0 levels, in PySCF (5 atoms): 13 s on 4 vCPUs (AMD EPYC)."]}